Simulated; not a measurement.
{"material": "amorphous SiO₂/largely crystalline HfO₂ with an oxide layer of 75% V and 25% La", "family": "dipole layers between amorphous silica and largely crystalline hafnia", "design": {"dopant": "La", "codopant": "V", "share": 75}, "added_cations_1e14_per_cm2": {"La": 1.81, "V": 5.44}, "method": "Learned potentials made this structure. NEP89 quenched the two films, and PET-MAD relaxed them, and then, with every mass set to 25 u, melted the middle of the stack at 5000 K, held it at 3200 K for 4.5 ps, cooled it to 1400 K in 9 ps and then to 100 K, and relaxed it. r²SCAN at 500 eV (PAW, Γ point, dipole correction) then relaxed it for up to 12 steps, towards 0.12 eV/Å. Atoms tagged 0 stayed where the potentials put them, and those tagged 2 moved as one body. The undoped stacks' and crystalline oxides' values were calculated beforehand in the DFT code, with the same PAW files. A threshold shift is the vacuum step of a blank, which is the same stack with a layer of HfO₂, less this stack's.", "check_against_measurements": "This method missed its check: for six elements, differences between mean shifts were 0.32 V off, where 0.25 was allowed and predicting no change gives 0.44. That supports a large change's direction, and not its size. The other quantities are unchecked. No measured shift was compared for V.", "limits": "There is no silicon channel, gate metal or fixed charge, and the layer was put at the interface by hand. The potentials have no explicit long-range electrostatics. PET-MAD's energies favour large dipoles more than r²SCAN's do, so it probably exaggerates differences between layers. The slab's free faces can set its gap. The melt's height is fixed by an assumed volume for each oxide, which the added thickness mostly repeats.", "note": "This is one small glass. Its step scatters from glass to glass by 0.6 to 1.2 V, depending on the layer, so only the mean of many is a prediction. A state's shares are as the DFT code divides it among the atoms, and another division would give other shares.", "zero_of_the_shifts": "The blank only adds HfO₂ to HfO₂, which should shift nothing, yet its vacuum step lies 0.26 ± 0.05 V from that of the stack with no layer, for an unknown cause. So the zero of these shifts is unsure by about that much, and those from the blank were mostly more negative than the measured ones.", "threshold_shift_of_all_cells_V": {"mean": -0.343, "standard_error": 0.073, "cells": 127, "mean_from_the_stack_with_no_layer": -0.077}, "r2SCAN": {"vacuum_step_hafnia_less_silica_eV": -1.694, "slab_gap_eV": 2.326, "highest_filled_state_shares": {"O": 0.94, "Si": 0.0, "Hf": 0.05, "V": 0.0, "La": 0.0}, "lowest_empty_state_shares": {"O": 0.27, "Si": 0.01, "Hf": 0.0, "V": 0.7, "La": 0.01}, "threshold_shift_V": 0.329, "largest_force_left_eV_per_angstrom": 0.103, "dopants": {"La": {"effective_coordination_number": 4.2, "oxygen_bond_angstrom": 2.364, "share_of_its_oxygens_on_Si": 0.3, "share_of_its_oxygens_on_Hf": 0.3}, "V": {"effective_coordination_number": 3.74, "oxygen_bond_angstrom": 1.714, "share_of_its_oxygens_on_Si": 0.1, "share_of_its_oxygens_on_Hf": 0.52}}, "Si_O_Si_bridges": 45, "oxygens_on_one_Si": 6, "O_O_bonds": 0}, "structure_from_the_learned_potentials": {"cell_angstrom": [10.5, 10.5, 30.0], "elements": "O O O O O Si Si O Si Si Si Si O O O O O O Si O O O Si O Si Si O Si Si O O O O O O Si O O O O Si O O O O Si Si Si O O O Si Si Si O O O O O O O Si O O O Si O O Si Si O O Hf O O O Hf Hf O O O O Hf O O Hf O O Hf O Hf O O O Hf O O O O O Hf Hf O O O O O O O Hf O O O O O O O Hf Hf Hf Hf O O O O O Hf O O Hf Hf O O Hf Hf O O Hf Hf O Hf Hf O O O O O O O V O V La O O V O O O O V O V O O O La O O V", "tags": "00011101110100101100001110110011101000110001010010101100001001111000111112211211212111211122221112222112222221121112112221112222221211211211122111111111111111111111111111", "positions_angstrom": [[0.65, 7.372, 8.686], [7.923, 1.244, 8.915], [8.606, 9.774, 5.902], [1.756, 3.127, 13.396], [3.155, 0.102, 10.857], [7.962, 6.602, 10.037], [7.054, 9.508, 6.345], [6.596, 6.442, 10.945], [8.194, 2.814, 9.315], [5.352, 5.631, 11.668], [3.577, 5.791, 7.277], [2.28, 9.417, 14.125], [9.646, 9.429, 8.21], [1.666, 3.479, 5.35], [8.894, 7.946, 10.21], [0.365, 2.667, 7.448], [10.265, 4.52, 12.473], [2.424, 6.826, 10.941], [6.63, 6.561, 7.08], [2.725, 1.775, 6.972], [2.504, 6.864, 6.678], [7.392, 6.573, 8.525], [1.065, 1.637, 13.132], [1.118, 8.57, 14.792], [6.346, 2.916, 11.868], [6.426, 0.661, 8.652], [5.614, 0.3, 9.989], [10.192, 4.385, 10.837], [10.016, 9.482, 6.642], [9.395, 3.806, 5.577], [9.594, 3.03, 10.14], [9.078, 5.46, 10.338], [4.904, 2.115, 11.669], [0.58, 0.2, 6.458], [7.279, 2.15, 12.902], [1.262, 1.297, 7.461], [8.175, 3.65, 7.89], [7.003, 2.709, 5.651], [6.974, 3.178, 10.35], [4.134, 4.914, 10.806], [0.353, 3.848, 6.301], [1.536, 0.612, 8.89], [5.041, 6.431, 7.369], [5.112, 10.171, 12.567], [3.737, 4.37, 6.531], [2.914, 6.971, 12.474], [5.783, 1.675, 5.96], [3.136, 2.977, 5.966], [6.016, 4.401, 12.461], [4.432, 2.27, 5.233], [10.163, 1.649, 13.867], [7.929, 3.869, 6.304], [2.657, 5.376, 10.253], [1.572, 0.224, 10.46], [6.676, 9.743, 7.918], [6.801, 7.912, 6.175], [5.627, 1.62, 7.595], [6.175, 0.134, 5.518], [4.516, 6.674, 12.612], [0.434, 5.36, 6.918], [0.163, 8.031, 6.225], [10.219, 8.519, 9.434], [0.655, 9.362, 10.48], [0.989, 1.304, 11.524], [2.686, 8.512, 12.842], [0.928, 6.899, 7.131], [2.892, 5.455, 8.708], [7.207, 5.324, 6.193], [4.648, 0.579, 11.245], [1.011, 4.573, 13.548], [1.28, 4.517, 10.432], [2.034, 5.855, 13.302], [10.154, 2.492, 19.414], [1.49, 0.154, 22.754], [10.235, 8.259, 24.764], [6.858, 6.566, 21.056], [6.96, 7.667, 19.155], [3.238, 1.571, 23.238], [3.991, 9.729, 18.709], [4.08, 4.962, 18.304], [6.739, 0.201, 24.709], [1.115, 3.931, 18.785], [10.236, 6.819, 23.241], [2.505, 6.426, 16.45], [6.673, 5.953, 17.525], [8.499, 5.142, 20.656], [4.986, 7.934, 22.95], [3.263, 9.302, 21.084], [1.667, 0.157, 20.701], [8.357, 10.052, 15.257], [4.987, 9.407, 24.339], [8.498, 5.405, 22.755], [3.237, 0.202, 24.71], [8.484, 7.931, 22.953], [0.443, 7.006, 15.778], [3.216, 1.343, 21.096], [10.232, 1.054, 21.05], [6.733, 8.26, 24.767], [4.986, 2.685, 22.947], [6.738, 5.45, 24.71], [4.987, 4.157, 24.338], [1.588, 5.053, 20.663], [8.418, 1.236, 19.168], [10.24, 5.45, 24.714], [3.237, 5.452, 24.712], [3.238, 8.261, 24.765], [8.498, 0.154, 22.755], [1.489, 5.404, 22.755], [10.239, 0.199, 24.712], [10.33, 7.393, 19.102], [4.98, 7.13, 19.338], [8.487, 2.682, 22.952], [3.233, 6.636, 21.174], [6.5, 9.383, 20.256], [8.557, 3.729, 19.179], [1.486, 7.932, 22.954], [7.644, 4.449, 15.395], [3.148, 8.007, 19.587], [3.235, 6.822, 23.239], [6.734, 6.821, 23.241], [1.487, 9.407, 24.34], [2.386, 3.683, 16.535], [6.463, 4.114, 20.493], [5.705, 0.644, 15.199], [4.992, 0.158, 22.754], [10.239, 3.01, 24.762], [8.487, 9.406, 24.34], [6.735, 3.011, 24.763], [1.49, 2.682, 22.95], [1.489, 4.156, 24.339], [8.271, 10.418, 20.656], [3.239, 3.01, 24.764], [8.957, 8.812, 19.746], [4.851, 5.372, 20.567], [6.736, 1.572, 23.239], [10.247, 6.477, 21.05], [10.069, 2.991, 17.028], [8.49, 4.156, 24.339], [4.85, 0.137, 20.528], [6.683, 1.316, 21.101], [6.831, 2.562, 19.289], [10.238, 1.569, 23.238], [4.988, 5.407, 22.753], [3.312, 4.137, 20.725], [3.72, 9.462, 14.992], [9.901, 0.389, 17.121], [10.454, 5.778, 17.412], [6.442, 3.052, 17.322], [1.948, 0.002, 16.604], [3.486, 5.065, 16.762], [10.347, 3.855, 20.928], [0.712, 10.18, 17.67], [3.999, 0.91, 17.132], [1.208, 1.101, 18.915], [1.696, 6.551, 19.246], [0.682, 4.193, 17.107], [2.05, 0.462, 13.734], [8.974, 7.401, 15.374], [5.1, 1.522, 19.036], [6.317, 8.518, 14.614], [5.274, 9.84, 14.264], [0.232, 8.36, 17.318], [6.472, 4.641, 16.534], [1.204, 9.092, 19.457], [8.559, 6.398, 19.098], [7.26, 8.648, 17.347], [8.289, 2.05, 14.915], [4.856, 4.865, 15.707], [0.454, 4.961, 15.043], [7.793, 8.601, 15.713]]}, "structure_after_r2SCAN": {"cell_angstrom": [10.5, 10.5, 30.0], "elements": "O O O O O Si Si O Si Si Si Si O O O O O O Si O O O Si O Si Si O Si Si O O O O O O Si O O O O Si O O O O Si Si Si O O O Si Si Si O O O O O O O Si O O O Si O O Si Si O O Hf O O O Hf Hf O O O O Hf O O Hf O O Hf O Hf O O O Hf O O O O O Hf Hf O O O O O O O Hf O O O O O O O Hf Hf Hf Hf O O O O O Hf O O Hf Hf O O Hf Hf O O Hf Hf O Hf Hf O O O O O O O V O V La O O V O O O O V O V O O O La O O V", "tags": "00011101110100101100001110110011101000110001010010101100001001111000111112211211212111211122221112222112222221121112112221112222221211211211122111111111111111111111111111", "positions_angstrom": [[0.65, 7.372, 8.686], [7.923, 1.244, 8.915], [8.606, 9.774, 5.902], [1.734, 3.048, 13.373], [3.126, 0.101, 10.856], [7.982, 6.579, 10.025], [7.054, 9.508, 6.345], [6.638, 6.384, 10.958], [8.184, 2.811, 9.304], [5.381, 5.574, 11.657], [3.577, 5.791, 7.277], [2.175, 9.331, 14.081], [9.646, 9.429, 8.21], [1.666, 3.479, 5.35], [8.899, 7.928, 10.212], [0.365, 2.667, 7.448], [10.276, 4.491, 12.402], [2.42, 6.739, 10.959], [6.63, 6.561, 7.08], [2.725, 1.775, 6.972], [2.504, 6.864, 6.678], [7.392, 6.573, 8.525], [0.997, 1.583, 13.093], [0.985, 8.462, 14.668], [6.332, 2.872, 11.846], [6.426, 0.661, 8.652], [5.606, 0.289, 9.984], [10.218, 4.353, 10.771], [10.016, 9.482, 6.642], [9.395, 3.806, 5.577], [9.592, 3.003, 10.109], [9.121, 5.444, 10.269], [4.872, 2.104, 11.647], [0.58, 0.2, 6.458], [7.242, 2.054, 12.853], [1.262, 1.297, 7.461], [8.175, 3.65, 7.89], [7.003, 2.709, 5.651], [6.965, 3.174, 10.339], [4.174, 4.867, 10.769], [0.353, 3.848, 6.301], [1.536, 0.612, 8.89], [5.041, 6.431, 7.369], [5.044, 10.139, 12.545], [3.737, 4.37, 6.531], [2.925, 6.877, 12.483], [5.783, 1.675, 5.96], [3.136, 2.977, 5.966], [6.018, 4.345, 12.469], [4.432, 2.27, 5.233], [10.107, 1.629, 13.84], [7.929, 3.869, 6.304], [2.683, 5.311, 10.246], [1.548, 0.213, 10.448], [6.676, 9.743, 7.918], [6.801, 7.912, 6.175], [5.627, 1.62, 7.595], [6.175, 0.134, 5.518], [4.527, 6.594, 12.608], [0.434, 5.36, 6.918], [0.163, 8.031, 6.225], [10.214, 8.511, 9.429], [0.652, 9.344, 10.479], [0.929, 1.296, 11.484], [2.71, 8.418, 12.856], [0.928, 6.899, 7.131], [2.892, 5.455, 8.708], [7.207, 5.324, 6.193], [4.621, 0.57, 11.225], [0.994, 4.494, 13.492], [1.314, 4.432, 10.393], [2.037, 5.765, 13.315], [9.841, 2.418, 19.234], [1.169, 0.04, 22.562], [9.913, 8.146, 24.572], [6.552, 6.479, 20.852], [6.658, 7.565, 18.949], [2.916, 1.457, 23.045], [3.687, 9.653, 18.515], [3.889, 4.795, 18.191], [6.418, 0.087, 24.516], [0.839, 3.837, 18.636], [9.914, 6.706, 23.048], [2.312, 6.323, 16.379], [6.412, 5.845, 17.324], [8.18, 5.054, 20.464], [4.665, 7.82, 22.758], [2.961, 9.202, 20.881], [1.355, 0.056, 20.513], [8.233, 9.854, 14.998], [4.666, 9.293, 24.147], [8.176, 5.292, 22.562], [2.915, 0.088, 24.518], [8.162, 7.818, 22.76], [0.248, 6.917, 15.63], [2.895, 1.236, 20.896], [9.916, 0.971, 20.866], [6.412, 8.146, 24.574], [4.665, 2.571, 22.755], [6.417, 5.336, 24.517], [4.666, 4.043, 24.145], [1.279, 4.965, 20.484], [8.108, 1.148, 18.975], [9.918, 5.337, 24.522], [2.916, 5.338, 24.52], [2.916, 8.148, 24.572], [8.177, 0.04, 22.562], [1.168, 5.29, 22.563], [9.918, 0.086, 24.52], [10.029, 7.317, 18.935], [4.677, 7.041, 19.125], [8.166, 2.569, 22.76], [2.93, 6.54, 20.975], [6.202, 9.3, 20.016], [8.25, 3.641, 18.993], [1.165, 7.818, 22.761], [7.426, 4.303, 15.239], [2.853, 7.91, 19.384], [2.914, 6.708, 23.047], [6.413, 6.707, 23.048], [1.166, 9.293, 24.147], [2.162, 3.57, 16.431], [6.162, 4.022, 20.32], [5.621, 0.509, 15.17], [4.67, 0.044, 22.562], [9.917, 2.896, 24.569], [8.166, 9.292, 24.147], [6.414, 2.897, 24.571], [1.168, 2.569, 22.758], [1.168, 4.042, 24.147], [7.961, 10.334, 20.462], [2.918, 2.896, 24.571], [8.691, 8.737, 19.598], [4.529, 5.258, 20.357], [6.415, 1.459, 23.046], [9.941, 6.39, 20.866], [9.813, 2.913, 16.857], [8.169, 4.042, 24.146], [4.543, 0.04, 20.323], [6.364, 1.217, 20.91], [6.525, 2.471, 19.112], [9.917, 1.455, 23.045], [4.667, 5.293, 22.561], [2.992, 4.039, 20.57], [3.579, 9.441, 15.003], [9.584, 0.31, 16.917], [10.202, 5.683, 17.248], [6.175, 2.94, 17.143], [1.641, -0.075, 16.434], [3.271, 4.943, 16.651], [10.028, 3.771, 20.752], [0.398, 10.102, 17.491], [3.717, 0.85, 16.939], [0.873, 1.006, 18.728], [1.391, 6.464, 19.07], [0.438, 4.114, 16.946], [1.948, 0.366, 13.659], [8.8, 7.207, 15.14], [4.795, 1.438, 18.847], [6.12, 8.352, 14.505], [5.147, 9.736, 14.224], [-0.072, 8.28, 17.13], [6.229, 4.518, 16.339], [0.912, 9.008, 19.25], [8.269, 6.312, 18.913], [7.135, 8.517, 17.154], [8.192, 1.869, 14.886], [4.593, 4.739, 15.535], [0.34, 4.86, 14.953], [7.654, 8.431, 15.515]]}, "run_times": ["melt and quench of 2 cells with the learned potential PET-MAD, 64 runs (170 atoms): 3,049 to 9,246 s each on 4 vCPUs (AMD EPYC).", "r²SCAN relaxation, 128 runs (170 atoms): 120 to 1,245 s each on 16 vCPUs (AMD EPYC, Intel Xeon).", "HSE06 single point, 4 runs (170 atoms): 857 to 1,393 s each on 16 vCPUs (AMD EPYC, Intel Xeon)."]}